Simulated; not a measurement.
{"formula": "Li2SiF6", "space_group": "P4_2/mnm", "property": "refractive index and optical absorption", "method": {"name": "r²SCAN by independent particles, moved to HSE06's gap, without excitons, local fields, phonons or spin–orbit coupling", "program": "dft", "known_error": "In our tests on 54 crystals with direct gaps over 1.2 eV, it missed the refractive index measured below the gap by 3% on average, while Abbe numbers were about a quarter too high, and absorption near the edge was often only half the measured."}, "notes": ["The onsets rest on HSE06's gap, which is too narrow in such halides, and leave out excitons, which lower a real edge and so take back part of that error. In our tests on five, that gap lay from 1.5 eV under the measured edge of absorption to 0.3 above it.", "The remaining notes are on the crystal's structure and ground state.", "The gap of a halide in r²SCAN is typically 25 to 35% too narrow, by our tests."], "structure": {"cell": {"a": 4.466, "c": 8.534}, "sites": [["Li", "4e", 0, 0, 0.3385], ["Si", "2a", 0, 0, 0], ["F", "4f", 0.269, 0.269, 0], ["F", "8j", 0.3148, 0.3148, 0.3563]], "relaxed_in": "r²SCAN", "starting_structure": "a guess, made by putting other elements into another crystal's structure, and relaxing or resizing it with learned potentials"}, "values": {"refractive_index_at_long_wavelengths": 1.38, "electronic_permittivity": 1.91, "refractive_index_at_589_nm": 1.38, "refractive_index_at_589_nm_by_polarisation": {"across c": 1.38, "along c": 1.39}, "birefringence_at_long_wavelengths": 0.009, "birefringence_at_589_nm": 0.01, "abbe_number": 160, "onset_of_direct_absorption_at_1_per_μm_eV": 11.38, "onset_above_band_gap_eV": 0.56, "onset_of_direct_absorption_at_10_per_μm_eV": 11.82, "direct_absorption_at_589_nm_per_μm": 0, "efficiency_of_an_ideal_solar_cell_0.5_μm_thick_by_direct_absorption_percent": 0.0}, "ground_state": {"method": "r²SCAN", "program": "dft", "energy_above_hull_meV_per_atom": 0, "magnetic_order": "none"}, "notes_on_the_results": {"notes": ["Every transition is moved up by 1.45 eV, which makes the least direct gap 10.82 eV, as in HSE06. That is also its band gap.", "The transition across r²SCAN's least direct gap, at Γ, is forbidden or nearly so: its Kane energy 2|p|²/m is under 0.01 eV. The first transition at that point whose mean Kane energy is 1 eV or more lies 0.55 eV higher.", "Direct absorption that is under 1 per μm, but can still matter in a thick piece, begins at the least direct gap of 10.82 eV.", "Some polarisation reaches 1 per μm at 11.37 eV, and at 11.77 eV all of them do, a spread of 0.40 eV. By axis, it is first reached at 11.37 eV across c and 11.77 eV along c.", "Up to 18 eV, the mean ε₂, smoothed by 0.1 eV, has peaks of 0.98 at 13.8 eV, 1.2 at 15.1 eV and 1.9 at 17.7 eV."]}, "run_times": {"this_property": ["HSE06 single point with band energies (18 atoms, 75 k-points, bands at 6 k-points): 13 s on 16 vCPUs (Intel Xeon).", "r²SCAN single point with independent-particle optics (18 atoms, 100 k-points, 50-point k-mesh for the optics, 106 bands, k·p interpolation between the k-points): 56 s on 4 vCPUs (Intel Xeon).", "r²SCAN single point with independent-particle optics (18 atoms, 100 k-points, 1 k-point for the optics, 38 empty bands): 9 s on 4 vCPUs (Intel Xeon).", "Together these used 7.8 vCPU-minutes."]}}